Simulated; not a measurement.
{"formula": "SiC", "space_group": "P6_3mc", "property": "point defect", "of": {"defect": "Mo on C's site", "site": ["C", "2b", "1/3", "2/3", 0.4381]}, "method": {"name": "DD-RSH-CAM supercell at one k-point, with the atoms relaxed from where r²SCAN left them after a search in PBEsol, and corrected for its size, with r²SCAN's changes of energy in a larger supercell of 184 atoms", "program": "VASP 6.6.1, with our DFT code for the band gap and the permittivities, and pydefect 0.10.1 for the correction", "known_error": "Only four levels of V to Ni in semiconductors were checked, which were 0.5 eV from measured ones on average and up to 1.2; those tests had no larger supercell, no relaxation in the hybrid and no 4d or 5d guest. This method failed a later check on impurities of many sorts, though it would have passed without the cases in Ge. It missed 6 of 24 measured levels, and we allowed at most a fifth. With each missed one put at a band edge, it was off by 19% of the gap on average, and a guess of mid-gap by 28%. That leaves out 82 more, which it hadn't settled or hadn't been run for. Of the 17 in hosts other than Ge it missed 3, and was off by 14%, against that guess's 25%."}, "notes": ["Where Mo has a partly filled d or f shell, its levels are less sure, since its starting structures and spins come from semilocal functionals, and a hybrid too can misplace such a shell.", "No charge more positive than +3 was calculated, though it may reach one, so a level may be missing. Each charge's spin was chosen at a k-point that splits degenerate levels, and in PBEsol unless another came close there, so a higher one may be the true one. Only the nearest neighbours are listed, so longer bonds may be left out. An element's sites are numbered in the order in which the structure lists them.", "The remaining notes are on the crystal's structure and ground state.", "A crystal with this formula and space group has been made, but this one began from another, predicted structure, and needn't have the same arrangement of atoms.", "The gap in r²SCAN is typically 20 to 30% too narrow, by our tests."], "structure": {"cell": {"a": 3.078, "c": 10.076}, "sites": [["Si", "2a", 0, 0, 0], ["Si", "2b", "1/3", "2/3", 0.2501], ["C", "2a", 0, 0, 0.1874], ["C", "2b", "1/3", "2/3", 0.4381]], "relaxed_in": "r²SCAN", "starting_structure": "a calculated one from the Alexandria database"}, "values": {"host_band_gap_eV": 3.36, "stable_charges": [3, 2, 1, 0, -1], "further_charges_may_be_stable": true, "transition_levels": [{"charges": "+3/+2", "above_valence_band_eV": 0.57, "below_conduction_band_eV": 2.78}, {"charges": "+2/+1", "above_valence_band_eV": 1.38, "below_conduction_band_eV": 1.98}, {"charges": "+1/0", "above_valence_band_eV": 1.87, "below_conduction_band_eV": 1.49}, {"charges": "0/-1", "above_valence_band_eV": 3.16, "below_conduction_band_eV": 0.2}], "capture_of_a_carrier": {"charge_before": 0, "captures": "hole", "zero_phonon_line_eV": 1.87, "relaxation_energy_eV": 0.3, "mean_phonon_energy_meV": 75, "huang_rhys_factor": 4.0, "classical_barrier_to_nonradiative_capture_eV": 2.08, "emission_peak_if_radiative_eV": 1.57, "emission_width_at_300_K_eV": 0.37}}, "ground_state": {"method": "r²SCAN", "program": "our DFT code", "energy_above_hull_meV_per_atom": 0, "magnetic_order": "none"}, "notes_on_the_results": {"notes": ["Charges from +3 to −2 were calculated, in a supercell of 96 atoms whose images lie 10.1 Å apart. There, at one mean-value k-point, away from Γ, VASP relaxed 54 defect structures with PBEsol, and then, with r²SCAN, the best at each charge that the defect held. A relaxation stops, often at its first step in the second functional, once it is predicted to gain under 4 meV more in the first or 8 meV in the second, and that gain is counted. One that runs out of steps may have up to 50 meV left. The size correction (after Kumagai and Oba) uses a static permittivity of 9.8 to 10.4 by axis. Each of two sites of C had its own search through the charges. The numbers here are for the site C2, on which the defect costs least in r²SCAN, to within 0.05 eV, at a charge of 0.", "VASP then relaxed the perfect cell and six of the defect's structures in DD-RSH-CAM, on the same lattice. The perfect cell's atoms hardly moved. The valence-band top is the perfect cell's highest level, moved by r²SCAN's step from its k-point to the true top, and the gap of 3.4 eV is DD-RSH-CAM's by our DFT code. DD-RSH-CAM's share of exact exchange falls from 100% at short range to 15% at long range, which is the inverse of the crystal's electronic permittivity, and is half way between at 0.3 Å.", "With r²SCAN, VASP also relaxed the states that are stable or nearly so in a larger supercell, of 184 atoms whose images lie 13.0 Å apart, and corrected them likewise. That changed their energies by −0.05 eV at +3, +0.01 eV at +2, 0.00 eV at +1, +0.05 eV at 0 and +0.04 eV at −1. DD-RSH-CAM wasn't run in that cell, and its energies at those charges are given the same changes.", "As the Fermi level rises through the gap, the defect's charge goes from +3 to +2, then +1, then 0, then −1. (+3/+2) lies 0.57 eV above the valence-band top and 2.78 eV below the conduction-band bottom. (+2/+1) lies 1.38 eV above the valence-band top and 1.98 eV below the conduction-band bottom. (+1/0) lies 1.87 eV above the valence-band top and 1.49 eV below the conduction-band bottom. (0/−1) lies 3.16 eV above the valence-band top and 0.20 eV below the conduction-band bottom.", "Counting from the valence-band top, the study from r²SCAN's energies, in HSE06's gap of 3.1 eV, has (+3/+2) at 0.57 eV; (+2/+1) at 1.30 eV; (+1/0) at 1.81 eV; (0/−1) at 3.02 eV. That puts (+3/+2) 2.57 eV, (+2/+1) 1.84 eV, (+1/0) 1.33 eV and (0/−1) 0.12 eV below HSE06's conduction-band bottom.", "At a charge of +2, it has 5 Si at 2.19 to 2.45 Å and 4 C at 2.21 to 2.38 Å, where C had 4 Si at 1.89 Å (of which 1 Si is now 3.37 Å away), and lies 1.6 Å off the site. At a charge of +1, with one unpaired electron and 81% of the atoms' spin on one Mo, it has 5 Si at 2.19 to 2.62 Å and 4 C at 2.27 to 2.49 Å, where C had 4 Si at 1.89 Å (of which 1 Si is now 2.88 Å away), and lies 1.2 Å off the site. At a charge of +3, with one unpaired electron and 79% of the atoms' spin on one Mo, it has 4 C at 2.16 to 2.37 Å and 5 Si at 2.23 to 2.43 Å, where C had 4 Si at 1.89 Å (of which 1 Si is now 3.55 Å away), and lies 1.6 Å off the site. At a charge of 0, it has 3 Si at 2.19 to 2.22 Å and 4 C at 2.33 to 2.57 Å, where C had 4 Si at 1.89 Å (of which 1 Si is now 2.68 Å away), and lies 1.1 Å off the site. At a charge of −1, with one unpaired electron and 44% of the atoms' spin on one Si and one Mo, it has 6 Si at 2.23 to 2.68 Å and 4 C at 2.35 to 2.53 Å, where C had 4 Si at 1.89 Å, and lies 1.1 Å off the site.", "At a charge of −2 it can rearrange, but the best such structure that was found misses being stable by 0.14 eV where it comes nearest: it has 3 Si at 2.17 Å and 3 C at 2.30 Å, where C had 4 Si at 1.89 Å (of which 1 Si is now 2.67 Å away), and lies 1.2 Å off the site.", "The defect's own relaxation in DD-RSH-CAM gained 0.01 eV at +3, 0.01 eV at +2, 0.01 eV at +1, 0.01 eV at 0, 0.01 eV at −1 and 0.01 eV at −2.", "At a charge of 0 the defect can capture a hole from the valence-band top, which frees 1.87 eV. The atoms then move, by 1.6 amu^½ Å in mass-weighted distance, and give 0.30 eV to phonons, so the emission peaks at 1.57 eV. Of that relaxation, 0.10 eV is the correction for the cell's size, mostly for the ions' polarisation beyond it. The motion and its forces are only those within the cell. By the forces that set off that motion, the phonons' mean energy is 75 meV, and so the Huang–Rhys factor is 4.0. That makes the band 0.35 eV wide at half its height in the cold, and 0.37 eV at 300 K. The two states' parabolas cross 2.1 eV up, which is the classical barrier to capture without light. Any error in DD-RSH-CAM's gap passes into these energies. Stiff modes rule the phonons' mean energy, so the Huang–Rhys factor is a lower bound. This isn't the light of a transition within Mo's own d or f shells, which wasn't calculated. This hybrid's light wasn't checked against measurement.", "The levels on the other site are only for information, and are from r²SCAN's energies in the first supercell, counted from HSE06's valence-band top. On C1 it costs 0.03 eV less in mid-gap, and has (+3/+2) at 0.35 eV; (+2/+1) at 1.35 eV; (+1/0) at 1.98 eV; (0/−1) at 2.88 eV.", "The functionals r²SCAN, HSE06 and DD-RSH-CAM agree that this defect can turn positive (a donor level) or negative (an acceptor level), and that it is stable at a charge of +3, +2, +1, 0 and −1. A level counts here however deep it is, and needn't dope the crystal. Further charges may be stable in each. Of the levels that can be compared, (+3/+2) differs most: r²SCAN, HSE06 and DD-RSH-CAM put it 18%, 13% and 17% of the way up their gaps, and differ by 5% of the gap. These results aren't independent: each hybrid starts from r²SCAN's structures and spins and tries no other charge, and r²SCAN takes HSE06's band edges.", "Across a series of dopants on C's site in this crystal, r²SCAN, HSE06 and DD-RSH-CAM mostly agree on the trend of the levels that all three give as values. Among 26 dopants, 612 pairs of those levels have the same charges and lie at least 5% of the gap apart in some functional, and all three put 551 of these pairs in the same order. That leaves out any level that one of them doesn't settle, on which they may agree less. On whether a dopant can turn positive, negative, both or neither anywhere in the gap, they agree for 20 of the 24 whose stable charges all three give."]}, "run_times": {"this_property": ["Our DFT code, r²SCAN DFPT permittivity and Born charges with their ground state (8 atoms, 192 k-points, further k-points of its own for the field's response): 10 s on 4 vCPUs (AMD EPYC).", "Our DFT code, RPA@r²SCAN dielectric matrix at one q-point with its ground state (8 atoms, 9 k-points, 742 empty bands, 150 eV screening cutoff): 9 s on 4 vCPUs (AMD EPYC).", "Our DFT code, DD-RSH-CAM single point (8 atoms, 192 k-points): 10 s on 16 vCPUs (AMD EPYC).", "Our DFT code, DD-RSH-CAM's screened stand-in single point with band energies (8 atoms, 192 k-points, bands at 2 k-points): 21 s on 16 vCPUs (AMD EPYC).", "Our DFT code, r²SCAN single point (8 atoms, 192 k-points): 10 s on 4 vCPUs (Intel Xeon).", "Our DFT code, HSE06 single point with band energies (8 atoms, 192 k-points, bands at 2 k-points): 10 s on 16 vCPUs (Intel Xeon).", "Our DFT code, r²SCAN single point with band energies (8 atoms, 300 k-points, bands at 4 k-points): 7 s on 4 vCPUs (Intel Xeon).", "Our DFT code, r²SCAN DFPT Γ-point phonons, permittivity and Born charges with their ground state (8 atoms, 192 k-points, further k-points of its own for the field's response): 13 s on 16 vCPUs (Intel Xeon).", "pydefect, finite-size charge corrections, 60 runs: 2 to 4 s each on 4 vCPUs, summing to 2.1 min.", "Its runs, timed or not, include those on the perfect crystal, and the semilocal search for the defect's structures."]}}